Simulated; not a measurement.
{"formula": "BaMg10Zn2", "space_group": "Fmmm", "property": "relaxed structure and formation energy", "method": {"name": "r²SCAN", "program": "dft", "known_error": "On alloys and other crystals with few anions or none in our tests, it missed measured formation enthalpies by 0.05 eV per atom and volumes by 1.5% on average. Its competing phases and elements may have used any of our builds. Put on one zero, their energies agreed within 0.13 meV per atom in nine of ten, but about one magnetic run in fifty ended in another state."}, "notes": ["A learned potential took the relaxation's first steps, and DFT finished it. No distortion of lower symmetry was looked for, except any that an order of spins or orbitals brings, so the crystal may be unstable against one.", "The hull is built from a list of measured and predicted phases of these elements, in the same method. Most of those were relaxed by a learned potential and then loosely by DFT, which in a few left the potential's cell as it was.", "The states at the Fermi level are averaged over about 0.1 eV.", "A label such as Mg1 counts that element's sites, in the structure's order.", "The formation energy is relative to bcc Ba, hcp Mg and hcp Zn.", "Our list of phases has no other structure of this formula, so none was compared."], "values": {"formation_energy_eV_per_atom": -0.071, "energy_above_hull_meV_per_atom": 33, "cohesive_energy_eV_per_atom": 1.77, "band_gap_eV": 0.0, "states_at_fermi_level_per_eV_per_atom": 0.39, "unenhanced_sommerfeld_coefficient_mJ_per_K2_per_mol_of_atoms": 0.91, "density_g_per_cm3": 2.79, "volume_Å3_per_atom": 23.43, "magnetic_order": "none", "dimensions_of_bonding": 3, "is_polar": false, "nearest_neighbours_Å": {"Mg–Zn": 2.86, "Mg–Mg": 2.88, "Ba–Mg": 3.64}, "neighbours": {"Ba": "16 Mg (4 at 3.64, 8 at 3.69 and 4 at 3.89 Å) and 4 Zn at 3.93 Å", "Mg1": "10 Mg (2 at 2.88, 4 at 3.06 and 4 at 3.23 Å) and 2 Ba at 3.89 Å [icosahedron]", "Mg2": "2 Zn at 2.86 Å, 8 Mg at 3.06 to 3.44 Å and 2 Ba at 3.69 Å [distorted icosahedron]", "Mg3": "11 Mg at 3.02 to 3.67 Å, 2 Zn at 3.04 Å and 1 Ba at 3.64 Å", "Zn": "8 Mg (4 at 2.86 and 4 at 3.04 Å), 2 Zn at 2.88 Å and 2 Ba at 3.93 Å [icosahedron]"}, "lowest_mixture_of_other_formulas": [{"formula": "BaMg9Zn2", "space_group": "I4_1/amd", "share_of_atoms": 0.923, "formation_energy_eV_per_atom": -0.113, "structure_is_from": "Alexandria"}, {"formula": "Mg", "share_of_atoms": 0.077}], "energy_above_that_mixture_meV_per_atom": 33}, "structure": {"cell": {"a": 5.759, "b": 14.459, "c": 14.631}, "sites": [["Ba", "4a", 0, 0, 0], ["Mg", "8e", 0.25, 0.25, 0], ["Mg", "16m", 0, 0.1061, 0.3826], ["Mg", "16m", 0, 0.1716, 0.1818], ["Zn", "8d", 0.25, 0, 0.25]], "relaxed_in": "r²SCAN", "before_relaxation": {"source": "a calculated one from the Alexandria database", "space_group": "Fmmm", "cell": {"a": 5.866, "b": 14.449, "c": 14.611}, "sites": [["Ba", "4a", 0, 0, 0], ["Mg", "8e", 0.25, 0.25, 0], ["Mg", "16m", 0, 0.1063, 0.383], ["Mg", "16m", 0, 0.1707, 0.1818], ["Zn", "8d", 0.25, 0, 0.25]]}}, "notes_on_the_results": {"notes": ["The relaxed crystal is itself among the listed phases, one from Alexandria.", "No moments survive from a start with parallel spins."]}, "run_times": {"relaxation_and_ground_state": ["The learned potential PET-MAD, first guess at the structure, which DFT may not use (13 atoms): 19 s on 4 vCPUs (AMD EPYC).", "r²SCAN single point, 3 runs (13 atoms): from 12 s (108 k-points, light settings) to 24 s (108 k-points, spin-polarised, light settings) on 4 vCPUs (AMD EPYC), summing to 55 s.", "r²SCAN single point (13 atoms, 320 k-points): 10 s on 16 vCPUs (AMD EPYC).", "r²SCAN relaxation, 2 runs (13 atoms, 4 steps): 11 s (160 k-points) and 16 s (320 k-points) on 16 vCPUs (AMD EPYC).", "r²SCAN single point with band energies (13 atoms, 160 k-points, bands at 136 k-points): 22 s on 16 vCPUs (AMD EPYC).", "Together these used 21 vCPU-minutes."]}}